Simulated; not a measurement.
{"material": "amorphous Tb₀.₉B₀.₁O₁.₅ on 4H-SiC", "family": "amorphous insulators on GaN and silicon carbide", "design": {"channel": "4H-SiC", "host": "Tb", "guest": "B", "share": 0.1, "nitrogen": 0}, "what": "one periodic stack of amorphous Tb₀.₉B₀.₁O₁.₅ and 4H-SiC(0001), with two interfaces", "formula": "Tb34B4C120H24O69Si120", "method": "Quenched from the melt with the learned potential PET-MAD, and partly relaxed in r²SCAN (our DFT code) with the channel's inner planes held. The barriers use this stack's line-up, HSE06 edges for the channel, and dielectric-dependent PBE0 edges for the vibrating glass. The channel is two mirrored halves, whose backs are capped with hydrogen and face each other across a gap.", "check_against_measurements": {"summary": "Barriers for holes were compared with 18 photoemission values from three groups, mostly of simple oxides on GaN. A change of insulator within one group's values was 0.63 eV off, against 1.03 eV for predicting no change, but among the metal oxides alone it was hardly better than predicting no change. Barriers for electrons failed the same check (1.6 eV off, no better than no change), and oxynitrides, the interface's own dipole and the other properties are unchecked.", "properties": {"barrier for holes": {"bar": "missed, with an error in a change of 0.63 eV, where 0.5 was allowed and predicting no change gives 1.03", "least_change_taken_as_resolved": "0.65 eV"}}, "failed": {"barrier for electrons": "an error in a change of 1.63 eV, against a bar of 0.50 and 1.60 for predicting no change"}}, "known_limit": "Against 12 measured cases on GaN and SiC, ten of this method's conduction edges were within about 0.8 eV, as often high as low. MgO's was about 3 eV too low, and that of an oxide of Al and Ti 1.5 eV too high. So a change in the barrier for electrons between insulators was no better than predicting none. Where our DFT code holds a lanthanide's 4f shell in the core, it uses pslibrary's PAW files with an added f projector. That projector was set by agreement with VASP, so a repeat in VASP isn't wholly independent.", "caveats": ["The learned potential treated Tb as Y. DFT has Tb with its 4f shell in the core, so the edges leave out any 4f levels.", "By our own rule, a cell is partly crystallised if its cations' strongest Bragg peak is over half a perfect crystal's. Glassy ones have 0.15 to 0.4 of it, and some lie between.", "The hybrid's gaps of these glasses can miss those of real films by about 2 eV either way. Silica's is 9.9 eV against a measured 8.9 (Afanas'ev and Stesmans, 2000), and MgO's barriers on GaN are 2.3 eV for holes and 0.1 for electrons, against a measured 1.2 and 2.8 (Supardan and colleagues, 2019)."], "quench_ps": 13.8, "partly_crystallised": false, "strongest_bragg_peak_of_the_cations": 0.381, "barriers_ev": {"electrons": -0.01, "holes": 2.616}, "r2scan_gap_at_one_k_point_ev": 2.4, "largest_force_left_ev_angstrom": 0.076, "structure_from_learned_potential": {"lattice_angstrom": [[9.228, 5.328, 0.0], [-9.228, 5.328, 0.0], [0.0, 0.0, 45.296]], "sites_fractional": [["Si", 0.9994, 0.5033, 0.6075], ["Si", 0.1714, 0.8367, 0.6052], ["Si", 0.0038, 0.0068, 0.6047], ["Si", 0.171, 0.3413, 0.6051], ["Si", 0.3297, 0.6632, 0.6013], ["Si", 0.3329, 0.1669, 0.6053], ["Si", 0.5013, 0.5037, 0.6054], ["Si", 0.6668, 0.8341, 0.6048], ["Si", 0.5003, 0.9984, 0.6042], ["Si", 0.6649, 0.3331, 0.6072], ["Si", 0.832, 0.6707, 0.6067], ["Si", 0.8319, 0.1657, 0.6067], ["C", 0.164, 0.6665, 0.5908], ["C", 0.3356, 0.0025, 0.5907], ["C", 0.1697, 0.1734, 0.5914], ["C", 0.3347, 0.5001, 0.5898], ["C", 0.4989, 0.8316, 0.5906], ["C", 0.5007, 0.3348, 0.5921], ["C", 0.6674, 0.6688, 0.5911], ["C", 0.8334, 0.0015, 0.5913], ["C", 0.6673, 0.1683, 0.592], ["C", 0.832, 0.5014, 0.5931], ["C", 0.0016, 0.8363, 0.5922], ["C", 0.0003, 0.3355, 0.593], ["Si", 0.1652, 0.6663, 0.5493], ["Si", 0.3337, 0.0006, 0.5494], ["Si", 0.1673, 0.1683, 0.5495], ["Si", 0.3335, 0.4992, 0.5487], ["Si", 0.5, 0.8332, 0.549], ["Si", 0.5005, 0.3336, 0.55], ["Si", 0.6671, 0.667, 0.5496], ["Si", 0.8333, 0.0003, 0.5497], ["Si", 0.667, 0.1675, 0.5499], ["Si", 0.8329, 0.5001, 0.5505], ["Si", 0.9999, 0.8335, 0.55], ["Si", 0.9998, 0.3337, 0.5503], ["C", 0.1667, 0.5, 0.5356], ["C", 0.3333, 0.8333, 0.5356], ["C", 0.1667, 1.0, 0.5356], ["C", 0.3333, 0.3333, 0.5356], ["C", 0.5, 0.6667, 0.5356], ["C", 0.5, 0.1667, 0.5356], ["C", 0.6667, 0.5, 0.5356], ["C", 0.8333, 0.8333, 0.5356], ["C", 0.6667, 1.0, 0.5356], ["C", 0.8333, 0.3333, 0.5356], ["C", 0.0, 0.6667, 0.5356], ["C", 0.0, 0.1667, 0.5356], ["Si", 0.1667, 0.5, 0.4938], ["Si", 0.3333, 0.8333, 0.4938], ["Si", 0.1667, 1.0, 0.4938], ["Si", 0.3333, 0.3333, 0.4938], ["Si", 0.5, 0.6667, 0.4938], ["Si", 0.5, 0.1667, 0.4938], ["Si", 0.6667, 0.5, 0.4938], ["Si", 0.8333, 0.8333, 0.4938], ["Si", 0.6667, 1.0, 0.4938], ["Si", 0.8333, 0.3333, 0.4938], ["Si", 0.0, 0.6667, 0.4938], ["Si", 0.0, 0.1667, 0.4938], ["C", 0.1667, 0.6667, 0.4799], ["C", 0.3333, 0.0, 0.4799], ["C", 0.1667, 0.1667, 0.4799], ["C", 0.3333, 0.5, 0.4799], ["C", 0.5, 0.8333, 0.4799], ["C", 0.5, 0.3333, 0.4799], ["C", 0.6667, 0.6667, 0.4799], ["C", 0.8333, 0.0, 0.4799], ["C", 0.6667, 0.1667, 0.4799], ["C", 0.8333, 0.5, 0.4799], ["C", 0.0, 0.8333, 0.4799], ["C", 0.0, 0.3333, 0.4799], ["Si", 0.1667, 0.6667, 0.4382], ["Si", 0.3333, 0.0, 0.4382], ["Si", 0.1667, 0.1667, 0.4382], ["Si", 0.3333, 0.5, 0.4382], ["Si", 0.5, 0.8333, 0.4382], ["Si", 0.5, 0.3333, 0.4382], ["Si", 0.6667, 0.6667, 0.4382], ["Si", 0.8333, 0.0, 0.4382], ["Si", 0.6667, 0.1667, 0.4382], ["Si", 0.8333, 0.5, 0.4382], ["Si", 0.0, 0.8333, 0.4382], ["Si", 0.0, 0.3333, 0.4382], ["C", 1.0, 0.5, 0.4245], ["C", 0.1667, 0.8333, 0.4245], ["C", 0.0, 0.0, 0.4245], ["C", 0.1667, 0.3333, 0.4245], ["C", 0.3333, 0.6667, 0.4245], ["C", 0.3333, 0.1667, 0.4245], ["C", 0.5, 0.5, 0.4245], ["C", 0.6667, 0.8333, 0.4245], ["C", 0.5, 1.0, 0.4245], ["C", 0.6667, 0.3333, 0.4245], ["C", 0.8333, 0.6667, 0.4245], ["C", 0.8333, 0.1667, 0.4245], ["Si", 1.0, 0.5, 0.3827], ["Si", 0.1667, 0.8333, 0.3827], ["Si", 0.0, 0.0, 0.3827], ["Si", 0.1667, 0.3333, 0.3827], ["Si", 0.3333, 0.6667, 0.3827], ["Si", 0.3333, 0.1667, 0.3827], ["Si", 0.5, 0.5, 0.3827], ["Si", 0.6667, 0.8333, 0.3827], ["Si", 0.5, 1.0, 0.3827], ["Si", 0.6667, 0.3333, 0.3827], ["Si", 0.8333, 0.6667, 0.3827], ["Si", 0.8333, 0.1667, 0.3827], ["C", 0.1667, 0.6667, 0.3687], ["C", 0.3333, 0.0, 0.3687], ["C", 0.1667, 0.1667, 0.3687], ["C", 0.3333, 0.5, 0.3687], ["C", 0.5, 0.8333, 0.3687], ["C", 0.5, 0.3333, 0.3687], ["C", 0.6667, 0.6667, 0.3687], ["C", 0.8333, 0.0, 0.3687], ["C", 0.6667, 0.1667, 0.3687], ["C", 0.8333, 0.5, 0.3687], ["C", 0.0, 0.8333, 0.3687], ["C", 0.0, 0.3333, 0.3687], ["H", 0.1667, 0.6667, 0.3451], ["H", 0.3333, 0.0, 0.3451], ["H", 0.1667, 0.1667, 0.3451], ["H", 0.3333, 0.5, 0.3451], ["H", 0.5, 0.8333, 0.3451], ["H", 0.5, 0.3333, 0.3451], ["H", 0.6667, 0.6667, 0.3451], ["H", 0.8333, 0.0, 0.3451], ["H", 0.6667, 0.1667, 0.3451], ["H", 0.8333, 0.5, 0.3451], ["H", 0.0, 0.8333, 0.3451], ["H", 0.0, 0.3333, 0.3451], ["Si", 0.9968, 0.5001, 0.9992], ["Si", 0.1742, 0.8388, 0.9979], ["Si", 0.9967, 0.9938, 0.0022], ["Si", 0.1678, 0.3427, 0.0021], ["Si", 0.3326, 0.668, 0.9977], ["Si", 0.3344, 0.1707, 0.001], ["Si", 0.4969, 0.4988, 0.0003], ["Si", 0.6676, 0.8298, 0.9994], ["Si", 0.5081, 0.005, 0.9991], ["Si", 0.6662, 0.3387, 0.998], ["Si", 0.8398, 0.6738, 0.0014], ["Si", 0.8407, 0.1689, 0.9993], ["C", 0.1669, 0.6685, 0.0124], ["C", 0.339, 0.004, 0.0132], ["C", 0.1634, 0.1675, 0.0133], ["C", 0.3356, 0.5057, 0.0146], ["C", 0.5014, 0.8344, 0.0125], ["C", 0.5005, 0.3346, 0.0143], ["C", 0.6686, 0.6659, 0.014], ["C", 0.8325, 0.9981, 0.0139], ["C", 0.6722, 0.1723, 0.0125], ["C", 0.8325, 0.5033, 0.0132], ["C", 0.0065, 0.835, 0.0147], ["C", 0.9997, 0.3364, 0.0149], ["Si", 0.1669, 0.6671, 0.0546], ["Si", 0.3347, 0.0004, 0.0552], ["Si", 0.1659, 0.1668, 0.0557], ["Si", 0.3338, 0.5018, 0.0558], ["Si", 0.4999, 0.8333, 0.0548], ["Si", 0.5006, 0.3335, 0.0556], ["Si", 0.6668, 0.6664, 0.0556], ["Si", 0.8327, 0.9997, 0.0556], ["Si", 0.6675, 0.1679, 0.0548], ["Si", 0.8328, 0.5003, 0.0553], ["Si", 0.0015, 0.8332, 0.0561], ["Si", 0.9996, 0.3341, 0.0558], ["C", 0.1667, 0.5, 0.0694], ["C", 0.3333, 0.8333, 0.0694], ["C", 0.1667, 1.0, 0.0694], ["C", 0.3333, 0.3333, 0.0694], ["C", 0.5, 0.6667, 0.0694], ["C", 0.5, 0.1667, 0.0694], ["C", 0.6667, 0.5, 0.0694], ["C", 0.8333, 0.8333, 0.0694], ["C", 0.6667, 1.0, 0.0694], ["C", 0.8333, 0.3333, 0.0694], ["C", 0.0, 0.6667, 0.0694], ["C", 0.0, 0.1667, 0.0694], ["Si", 0.1667, 0.5, 0.1112], ["Si", 0.3333, 0.8333, 0.1112], ["Si", 0.1667, 1.0, 0.1112], ["Si", 0.3333, 0.3333, 0.1112], ["Si", 0.5, 0.6667, 0.1112], ["Si", 0.5, 0.1667, 0.1112], ["Si", 0.6667, 0.5, 0.1112], ["Si", 0.8333, 0.8333, 0.1112], ["Si", 0.6667, 1.0, 0.1112], ["Si", 0.8333, 0.3333, 0.1112], ["Si", 0.0, 0.6667, 0.1112], ["Si", 0.0, 0.1667, 0.1112], ["C", 0.1667, 0.6667, 0.1251], ["C", 0.3333, 0.0, 0.1251], ["C", 0.1667, 0.1667, 0.1251], ["C", 0.3333, 0.5, 0.1251], ["C", 0.5, 0.8333, 0.1251], ["C", 0.5, 0.3333, 0.1251], ["C", 0.6667, 0.6667, 0.1251], ["C", 0.8333, 0.0, 0.1251], ["C", 0.6667, 0.1667, 0.1251], ["C", 0.8333, 0.5, 0.1251], ["C", 0.0, 0.8333, 0.1251], ["C", 0.0, 0.3333, 0.1251], ["Si", 0.1667, 0.6667, 0.1668], ["Si", 0.3333, 0.0, 0.1668], ["Si", 0.1667, 0.1667, 0.1668], ["Si", 0.3333, 0.5, 0.1668], ["Si", 0.5, 0.8333, 0.1668], ["Si", 0.5, 0.3333, 0.1668], ["Si", 0.6667, 0.6667, 0.1668], ["Si", 0.8333, 0.0, 0.1668], ["Si", 0.6667, 0.1667, 0.1668], ["Si", 0.8333, 0.5, 0.1668], ["Si", 0.0, 0.8333, 0.1668], ["Si", 0.0, 0.3333, 0.1668], ["C", 1.0, 0.5, 0.1805], ["C", 0.1667, 0.8333, 0.1805], ["C", 0.0, 0.0, 0.1805], ["C", 0.1667, 0.3333, 0.1805], ["C", 0.3333, 0.6667, 0.1805], ["C", 0.3333, 0.1667, 0.1805], ["C", 0.5, 0.5, 0.1805], ["C", 0.6667, 0.8333, 0.1805], ["C", 0.5, 1.0, 0.1805], ["C", 0.6667, 0.3333, 0.1805], ["C", 0.8333, 0.6667, 0.1805], ["C", 0.8333, 0.1667, 0.1805], ["Si", 1.0, 0.5, 0.2223], ["Si", 0.1667, 0.8333, 0.2223], ["Si", 0.0, 0.0, 0.2223], ["Si", 0.1667, 0.3333, 0.2223], ["Si", 0.3333, 0.6667, 0.2223], ["Si", 0.3333, 0.1667, 0.2223], ["Si", 0.5, 0.5, 0.2223], ["Si", 0.6667, 0.8333, 0.2223], ["Si", 0.5, 1.0, 0.2223], ["Si", 0.6667, 0.3333, 0.2223], ["Si", 0.8333, 0.6667, 0.2223], ["Si", 0.8333, 0.1667, 0.2223], ["C", 0.1667, 0.6667, 0.2363], ["C", 0.3333, 0.0, 0.2363], ["C", 0.1667, 0.1667, 0.2363], ["C", 0.3333, 0.5, 0.2363], ["C", 0.5, 0.8333, 0.2363], ["C", 0.5, 0.3333, 0.2363], ["C", 0.6667, 0.6667, 0.2363], ["C", 0.8333, 0.0, 0.2363], ["C", 0.6667, 0.1667, 0.2363], ["C", 0.8333, 0.5, 0.2363], ["C", 0.0, 0.8333, 0.2363], ["C", 0.0, 0.3333, 0.2363], ["H", 0.1667, 0.6667, 0.2599], ["H", 0.3333, 0.0, 0.2599], ["H", 0.1667, 0.1667, 0.2599], ["H", 0.3333, 0.5, 0.2599], ["H", 0.5, 0.8333, 0.2599], ["H", 0.5, 0.3333, 0.2599], ["H", 0.6667, 0.6667, 0.2599], ["H", 0.8333, 0.0, 0.2599], ["H", 0.6667, 0.1667, 0.2599], ["H", 0.8333, 0.5, 0.2599], ["H", 0.0, 0.8333, 0.2599], ["H", 0.0, 0.3333, 0.2599], ["O", 0.9861, 0.9667, 0.9647], ["O", 0.1781, 0.1709, 0.7288], ["Tb", 0.3566, 0.5882, 0.8622], ["O", 0.0238, 0.6366, 0.7805], ["O", 0.2511, 0.4472, 0.7502], ["O", 0.5426, 0.6618, 0.9055], ["Tb", 0.6147, 0.506, 0.8102], ["O", 0.1247, 0.3028, 0.9076], ["Tb", 0.1271, 0.4856, 0.9327], ["O", 0.195, 0.3762, 0.6436], ["O", 0.3183, 0.6394, 0.638], ["O", 0.2269, 0.6385, 0.8941], ["O", 0.8952, 0.8537, 0.7557], ["Tb", 0.1186, 0.9434, 0.739], ["O", 0.6267, 0.5387, 0.7308], ["O", 0.6586, 0.1894, 0.7033], ["O", 0.2847, 0.5537, 0.6852], ["Tb", 0.4775, 0.8067, 0.67], ["O", 0.0917, 0.734, 0.7219], ["O", 0.7784, 0.1953, 0.8479], ["O", 0.3282, 0.6679, 0.9613], ["O", 0.2755, 0.1309, 0.848], ["O", 0.6646, 0.3482, 0.9617], ["Tb", 0.6604, 0.7506, 0.7429], ["Tb", 0.7957, 0.4195, 0.866], ["O", 0.3907, 0.9092, 0.6985], ["O", 0.9904, 0.4347, 0.7265], ["O", 0.1315, 0.9289, 0.7993], ["O", 0.6774, 0.017, 0.9062], ["O", 0.65, 0.0476, 0.7795], ["Tb", 0.5652, 0.0277, 0.8675], ["O", 0.9949, 0.2486, 0.7871], ["Tb", 0.1054, 0.9681, 0.8745], ["Tb", 0.5255, 0.8225, 0.9327], ["Tb", 0.9021, 0.8747, 0.8052], ["O", 0.522, 0.0118, 0.9621], ["O", 0.2959, 0.6346, 0.8157], ["Tb", 0.8428, 0.9813, 0.672], ["O", 0.0159, 0.0309, 0.6402], ["B", 0.9249, 0.8386, 0.9478], ["Tb", 0.4014, 0.3258, 0.7401], ["O", 0.1442, 0.7801, 0.8687], ["O", 0.5039, 0.5167, 0.8492], ["O", 0.1709, 0.374, 0.8471], ["Tb", 0.2342, 0.63, 0.7284], ["O", 0.6927, 0.5168, 0.8908], ["Tb", 0.1816, 0.1786, 0.6759], ["Tb", 0.9795, 0.2229, 0.8703], ["Tb", 0.3639, 0.1182, 0.8057], ["O", 0.8251, 0.6743, 0.643], ["Tb", 0.5313, 0.0192, 0.7365], ["O", 0.6556, 0.3248, 0.6444], ["O", 0.3971, 0.9401, 0.823], ["O", 0.5599, 0.2013, 0.8976], ["B", 0.2399, 0.7694, 0.8878], ["O", 0.6702, 0.8134, 0.9636], ["O", 0.4885, 0.491, 0.9649], ["O", 0.0011, 0.5068, 0.6437], ["O", 0.3244, 0.1582, 0.6412], ["Tb", 0.1685, 0.7524, 0.8195], ["O", 0.4257, 0.2915, 0.6926], ["O", 0.8584, 0.7053, 0.9638], ["O", 0.2476, 0.1172, 0.9072], ["O", 0.8582, 0.1684, 0.9638], ["O", 0.5867, 0.3046, 0.8352], ["Tb", 0.7974, 0.2402, 0.8016], ["O", 0.184, 0.8367, 0.6406], ["Tb", 0.019, 0.738, 0.6723], ["O", 0.1715, 0.3591, 0.9664], ["O", 0.9072, 0.3651, 0.8997], ["Tb", 0.7396, 0.2234, 0.9326], ["Tb", 0.8665, 0.3308, 0.6776], ["O", 0.9184, 0.84, 0.9181], ["Tb", 0.5103, 0.8275, 0.8017], ["O", 0.3968, 0.3461, 0.7906], ["B", 0.2615, 0.5162, 0.6559], ["Tb", 0.8758, 0.5539, 0.7372], ["Tb", 0.4451, 0.2988, 0.8741], ["Tb", 0.3591, 0.0362, 0.9357], ["O", 0.8208, 0.6826, 0.8328], ["O", 0.0318, 0.9376, 0.6927], ["O", 0.826, 0.1595, 0.6428], ["Tb", 0.1388, 0.1764, 0.9417], ["O", 0.4434, 0.7775, 0.7528], ["O", 0.9788, 0.1969, 0.6921], ["O", 0.5001, 0.9843, 0.6401], ["O", 0.3244, 0.1764, 0.9651], ["O", 0.9819, 0.4885, 0.9637], ["B", 0.9182, 0.5301, 0.7971], ["Tb", 0.0368, 0.2626, 0.7381], ["O", 0.663, 0.8391, 0.641], ["O", 0.9464, 0.4959, 0.8245], ["Tb", 0.6284, 0.4892, 0.6743], ["O", 0.3591, 0.8902, 0.8989], ["O", 0.5583, 0.8151, 0.8512], ["Tb", 0.7094, 0.7391, 0.8697], ["O", 0.9242, 0.9795, 0.8543], ["O", 0.7825, 0.4419, 0.7838], ["O", 0.6553, 0.866, 0.7033], ["O", 0.5003, 0.5132, 0.641], ["Tb", 0.474, 0.1234, 0.6717], ["O", 0.3859, 0.1034, 0.7545], ["Tb", 0.6584, 0.573, 0.9352], ["O", 0.8364, 0.5258, 0.6912], ["O", 0.1868, 0.8597, 0.9622], ["O", 0.6521, 0.7313, 0.7925], ["Tb", 0.2228, 0.4051, 0.8002]]}, "structure_after_r2scan": {"lattice_angstrom": [[9.228, 5.328, 0.0], [-9.228, 5.328, 0.0], [0.0, 0.0, 45.296]], "sites_fractional": [["Si", 0.9975, 0.5003, 0.6072], ["Si", 0.1704, 0.8345, 0.6051], ["Si", 0.0021, 0.0031, 0.6044], ["Si", 0.1683, 0.337, 0.6044], ["Si", 0.3268, 0.6594, 0.6011], ["Si", 0.3314, 0.1643, 0.6049], ["Si", 0.4991, 0.5013, 0.6052], ["Si", 0.6654, 0.8311, 0.6043], ["Si", 0.4986, 0.9945, 0.6039], ["Si", 0.6624, 0.3289, 0.6069], ["Si", 0.8297, 0.667, 0.6065], ["Si", 0.8304, 0.1622, 0.6064], ["C", 0.1625, 0.6643, 0.5907], ["C", 0.3346, 0.0001, 0.5906], ["C", 0.1678, 0.17, 0.5911], ["C", 0.3327, 0.4971, 0.5895], ["C", 0.4969, 0.8279, 0.5905], ["C", 0.4992, 0.3328, 0.5921], ["C", 0.6658, 0.666, 0.591], ["C", 0.8323, 0.9987, 0.5911], ["C", 0.6656, 0.1649, 0.5919], ["C", 0.83, 0.4982, 0.593], ["C", 0.0, 0.8332, 0.5922], ["C", 0.9984, 0.3328, 0.5928], ["Si", 0.1649, 0.666, 0.5493], ["Si", 0.3336, 0.0002, 0.5493], ["Si", 0.1671, 0.1677, 0.5494], ["Si", 0.3333, 0.4988, 0.5486], ["Si", 0.4996, 0.8324, 0.5489], ["Si", 0.5003, 0.3333, 0.55], ["Si", 0.6669, 0.6665, 0.5495], ["Si", 0.8331, 0.9997, 0.5496], ["Si", 0.6666, 0.1669, 0.5499], ["Si", 0.8325, 0.4995, 0.5504], ["Si", 0.9996, 0.8329, 0.55], ["Si", 0.9995, 0.3332, 0.5502], ["C", 0.1667, 0.5, 0.5356], ["C", 0.3333, 0.8333, 0.5356], ["C", 0.1667, 1.0, 0.5356], ["C", 0.3333, 0.3333, 0.5356], ["C", 0.5, 0.6667, 0.5356], ["C", 0.5, 0.1667, 0.5356], ["C", 0.6667, 0.5, 0.5356], ["C", 0.8333, 0.8333, 0.5356], ["C", 0.6667, 1.0, 0.5356], ["C", 0.8333, 0.3333, 0.5356], ["C", 0.0, 0.6667, 0.5356], ["C", 0.0, 0.1667, 0.5356], ["Si", 0.1667, 0.5, 0.4938], ["Si", 0.3333, 0.8333, 0.4938], ["Si", 0.1667, 1.0, 0.4938], ["Si", 0.3333, 0.3333, 0.4938], ["Si", 0.5, 0.6667, 0.4938], ["Si", 0.5, 0.1667, 0.4938], ["Si", 0.6667, 0.5, 0.4938], ["Si", 0.8333, 0.8333, 0.4938], ["Si", 0.6667, 1.0, 0.4938], ["Si", 0.8333, 0.3333, 0.4938], ["Si", 0.0, 0.6667, 0.4938], ["Si", 0.0, 0.1667, 0.4938], ["C", 0.1667, 0.6667, 0.4799], ["C", 0.3333, 0.0, 0.4799], ["C", 0.1667, 0.1667, 0.4799], ["C", 0.3333, 0.5, 0.4799], ["C", 0.5, 0.8333, 0.4799], ["C", 0.5, 0.3333, 0.4799], ["C", 0.6667, 0.6667, 0.4799], ["C", 0.8333, 0.0, 0.4799], ["C", 0.6667, 0.1667, 0.4799], ["C", 0.8333, 0.5, 0.4799], ["C", 0.0, 0.8333, 0.4799], ["C", 0.0, 0.3333, 0.4799], ["Si", 0.1667, 0.6667, 0.4382], ["Si", 0.3333, 0.0, 0.4382], ["Si", 0.1667, 0.1667, 0.4382], ["Si", 0.3333, 0.5, 0.4382], ["Si", 0.5, 0.8333, 0.4382], ["Si", 0.5, 0.3333, 0.4382], ["Si", 0.6667, 0.6667, 0.4382], ["Si", 0.8333, 0.0, 0.4382], ["Si", 0.6667, 0.1667, 0.4382], ["Si", 0.8333, 0.5, 0.4382], ["Si", 0.0, 0.8333, 0.4382], ["Si", 0.0, 0.3333, 0.4382], ["C", 1.0, 0.5, 0.4245], ["C", 0.1667, 0.8333, 0.4245], ["C", 0.0, 0.0, 0.4245], ["C", 0.1667, 0.3333, 0.4245], ["C", 0.3333, 0.6667, 0.4245], ["C", 0.3333, 0.1667, 0.4245], ["C", 0.5, 0.5, 0.4245], ["C", 0.6667, 0.8333, 0.4245], ["C", 0.5, 1.0, 0.4245], ["C", 0.6667, 0.3333, 0.4245], ["C", 0.8333, 0.6667, 0.4245], ["C", 0.8333, 0.1667, 0.4245], ["Si", 1.0, 0.5, 0.3827], ["Si", 0.1667, 0.8333, 0.3827], ["Si", 0.0, 0.0, 0.3827], ["Si", 0.1667, 0.3333, 0.3827], ["Si", 0.3333, 0.6667, 0.3827], ["Si", 0.3333, 0.1667, 0.3827], ["Si", 0.5, 0.5, 0.3827], ["Si", 0.6667, 0.8333, 0.3827], ["Si", 0.5, 1.0, 0.3827], ["Si", 0.6667, 0.3333, 0.3827], ["Si", 0.8333, 0.6667, 0.3827], ["Si", 0.8333, 0.1667, 0.3827], ["C", 0.1667, 0.6667, 0.3687], ["C", 0.3333, 0.0, 0.3687], ["C", 0.1667, 0.1667, 0.3687], ["C", 0.3333, 0.5, 0.3687], ["C", 0.5, 0.8333, 0.3687], ["C", 0.5, 0.3333, 0.3687], ["C", 0.6667, 0.6667, 0.3687], ["C", 0.8333, 0.0, 0.3687], ["C", 0.6667, 0.1667, 0.3687], ["C", 0.8333, 0.5, 0.3687], ["C", 0.0, 0.8333, 0.3687], ["C", 0.0, 0.3333, 0.3687], ["H", 0.1667, 0.6667, 0.3451], ["H", 0.3333, 0.0, 0.3451], ["H", 0.1667, 0.1667, 0.3451], ["H", 0.3333, 0.5, 0.3451], ["H", 0.5, 0.8333, 0.3451], ["H", 0.5, 0.3333, 0.3451], ["H", 0.6667, 0.6667, 0.3451], ["H", 0.8333, 0.0, 0.3451], ["H", 0.6667, 0.1667, 0.3451], ["H", 0.8333, 0.5, 0.3451], ["H", 0.0, 0.8333, 0.3451], ["H", 0.0, 0.3333, 0.3451], ["Si", 0.9963, 0.4998, 0.9994], ["Si", 0.1702, 0.8351, 0.9987], ["Si", 0.9944, 0.9912, 0.0024], ["Si", 0.1687, 0.3411, 0.0017], ["Si", 0.3295, 0.6651, 0.9986], ["Si", 0.3352, 0.1694, 0.0005], ["Si", 0.4986, 0.5014, 0.0], ["Si", 0.6682, 0.8319, 0.0002], ["Si", 0.5068, 0.0017, 0.9993], ["Si", 0.6658, 0.3349, 0.9983], ["Si", 0.8366, 0.6715, 0.0019], ["Si", 0.8428, 0.1685, 0.9994], ["C", 0.1652, 0.667, 0.013], ["C", 0.3378, 0.0021, 0.013], ["C", 0.1635, 0.1654, 0.0127], ["C", 0.3353, 0.5037, 0.0146], ["C", 0.4997, 0.8323, 0.0128], ["C", 0.5006, 0.3345, 0.0136], ["C", 0.668, 0.6666, 0.0144], ["C", 0.8332, 0.9988, 0.0145], ["C", 0.6722, 0.1699, 0.0123], ["C", 0.831, 0.5012, 0.0132], ["C", 0.004, 0.8327, 0.0149], ["C", 0.0011, 0.3365, 0.0147], ["Si", 0.1665, 0.6667, 0.055], ["Si", 0.3345, 0.0001, 0.0551], ["Si", 0.1657, 0.1663, 0.0555], ["Si", 0.3338, 0.5013, 0.0558], ["Si", 0.4995, 0.8328, 0.055], ["Si", 0.5005, 0.3335, 0.0553], ["Si", 0.6666, 0.6663, 0.0558], ["Si", 0.833, 0.9999, 0.0559], ["Si", 0.6677, 0.1675, 0.0548], ["Si", 0.8325, 0.4999, 0.0553], ["Si", 0.0009, 0.8327, 0.0562], ["Si", 0.0, 0.3341, 0.0557], ["C", 0.1667, 0.5, 0.0694], ["C", 0.3333, 0.8333, 0.0694], ["C", 0.1667, 1.0, 0.0694], ["C", 0.3333, 0.3333, 0.0694], ["C", 0.5, 0.6667, 0.0694], ["C", 0.5, 0.1667, 0.0694], ["C", 0.6667, 0.5, 0.0694], ["C", 0.8333, 0.8333, 0.0694], ["C", 0.6667, 1.0, 0.0694], ["C", 0.8333, 0.3333, 0.0694], ["C", 0.0, 0.6667, 0.0694], ["C", 0.0, 0.1667, 0.0694], ["Si", 0.1667, 0.5, 0.1112], ["Si", 0.3333, 0.8333, 0.1112], ["Si", 0.1667, 1.0, 0.1112], ["Si", 0.3333, 0.3333, 0.1112], ["Si", 0.5, 0.6667, 0.1112], ["Si", 0.5, 0.1667, 0.1112], ["Si", 0.6667, 0.5, 0.1112], ["Si", 0.8333, 0.8333, 0.1112], ["Si", 0.6667, 1.0, 0.1112], ["Si", 0.8333, 0.3333, 0.1112], ["Si", 0.0, 0.6667, 0.1112], ["Si", 0.0, 0.1667, 0.1112], ["C", 0.1667, 0.6667, 0.1251], ["C", 0.3333, 0.0, 0.1251], ["C", 0.1667, 0.1667, 0.1251], ["C", 0.3333, 0.5, 0.1251], ["C", 0.5, 0.8333, 0.1251], ["C", 0.5, 0.3333, 0.1251], ["C", 0.6667, 0.6667, 0.1251], ["C", 0.8333, 0.0, 0.1251], ["C", 0.6667, 0.1667, 0.1251], ["C", 0.8333, 0.5, 0.1251], ["C", 0.0, 0.8333, 0.1251], ["C", 0.0, 0.3333, 0.1251], ["Si", 0.1667, 0.6667, 0.1668], ["Si", 0.3333, 0.0, 0.1668], ["Si", 0.1667, 0.1667, 0.1668], ["Si", 0.3333, 0.5, 0.1668], ["Si", 0.5, 0.8333, 0.1668], ["Si", 0.5, 0.3333, 0.1668], ["Si", 0.6667, 0.6667, 0.1668], ["Si", 0.8333, 0.0, 0.1668], ["Si", 0.6667, 0.1667, 0.1668], ["Si", 0.8333, 0.5, 0.1668], ["Si", 0.0, 0.8333, 0.1668], ["Si", 0.0, 0.3333, 0.1668], ["C", 1.0, 0.5, 0.1805], ["C", 0.1667, 0.8333, 0.1805], ["C", 0.0, 0.0, 0.1805], ["C", 0.1667, 0.3333, 0.1805], ["C", 0.3333, 0.6667, 0.1805], ["C", 0.3333, 0.1667, 0.1805], ["C", 0.5, 0.5, 0.1805], ["C", 0.6667, 0.8333, 0.1805], ["C", 0.5, 1.0, 0.1805], ["C", 0.6667, 0.3333, 0.1805], ["C", 0.8333, 0.6667, 0.1805], ["C", 0.8333, 0.1667, 0.1805], ["Si", 1.0, 0.5, 0.2223], ["Si", 0.1667, 0.8333, 0.2223], ["Si", 0.0, 0.0, 0.2223], ["Si", 0.1667, 0.3333, 0.2223], ["Si", 0.3333, 0.6667, 0.2223], ["Si", 0.3333, 0.1667, 0.2223], ["Si", 0.5, 0.5, 0.2223], ["Si", 0.6667, 0.8333, 0.2223], ["Si", 0.5, 1.0, 0.2223], ["Si", 0.6667, 0.3333, 0.2223], ["Si", 0.8333, 0.6667, 0.2223], ["Si", 0.8333, 0.1667, 0.2223], ["C", 0.1667, 0.6667, 0.2363], ["C", 0.3333, 0.0, 0.2363], ["C", 0.1667, 0.1667, 0.2363], ["C", 0.3333, 0.5, 0.2363], ["C", 0.5, 0.8333, 0.2363], ["C", 0.5, 0.3333, 0.2363], ["C", 0.6667, 0.6667, 0.2363], ["C", 0.8333, 0.0, 0.2363], ["C", 0.6667, 0.1667, 0.2363], ["C", 0.8333, 0.5, 0.2363], ["C", 0.0, 0.8333, 0.2363], ["C", 0.0, 0.3333, 0.2363], ["H", 0.1667, 0.6667, 0.2599], ["H", 0.3333, 0.0, 0.2599], ["H", 0.1667, 0.1667, 0.2599], ["H", 0.3333, 0.5, 0.2599], ["H", 0.5, 0.8333, 0.2599], ["H", 0.5, 0.3333, 0.2599], ["H", 0.6667, 0.6667, 0.2599], ["H", 0.8333, 0.0, 0.2599], ["H", 0.6667, 0.1667, 0.2599], ["H", 0.8333, 0.5, 0.2599], ["H", 0.0, 0.8333, 0.2599], ["H", 0.0, 0.3333, 0.2599], ["O", 0.98, 0.9593, 0.965], ["O", 0.1679, 0.1531, 0.729], ["Tb", 0.3552, 0.5638, 0.8636], ["O", 0.0252, 0.6017, 0.7794], ["O", 0.2415, 0.4263, 0.7501], ["O", 0.5355, 0.6252, 0.9048], ["Tb", 0.612, 0.4809, 0.8089], ["O", 0.1203, 0.2905, 0.9076], ["Tb", 0.1162, 0.4706, 0.9328], ["O", 0.1898, 0.3671, 0.6429], ["O", 0.3103, 0.6304, 0.6378], ["O", 0.2454, 0.6387, 0.8968], ["O", 0.8846, 0.8038, 0.755], ["Tb", 0.1138, 0.925, 0.7384], ["O", 0.6167, 0.5194, 0.7302], ["O", 0.6526, 0.1699, 0.7024], ["O", 0.2816, 0.5398, 0.6847], ["Tb", 0.4742, 0.7949, 0.669], ["O", 0.0869, 0.7185, 0.7209], ["O", 0.7705, 0.1627, 0.8484], ["O", 0.3193, 0.6601, 0.9623], ["O", 0.2652, 0.0967, 0.8475], ["O", 0.6633, 0.3395, 0.9614], ["Tb", 0.6516, 0.7296, 0.7428], ["Tb", 0.789, 0.3897, 0.866], ["O", 0.3804, 0.8911, 0.6982], ["O", 0.984, 0.4208, 0.7255], ["O", 0.125, 0.9017, 0.797], ["O", 0.6454, 0.982, 0.9074], ["O", 0.6475, 0.0173, 0.7788], ["Tb", 0.5499, 0.001, 0.867], ["O", 0.9852, 0.2213, 0.788], ["Tb", 0.1034, 0.9364, 0.8768], ["Tb", 0.5156, 0.7797, 0.9339], ["Tb", 0.8965, 0.8499, 0.805], ["O", 0.52, 0.0048, 0.9623], ["O", 0.2881, 0.6085, 0.8168], ["Tb", 0.8394, 0.9707, 0.6718], ["O", 0.0139, 0.0245, 0.64], ["B", 0.9192, 0.8309, 0.9482], ["Tb", 0.393, 0.3057, 0.74], ["O", 0.1113, 0.7235, 0.8678], ["O", 0.5043, 0.4931, 0.8485], ["O", 0.1731, 0.3463, 0.8477], ["Tb", 0.2248, 0.6112, 0.7276], ["O", 0.7044, 0.5067, 0.8894], ["Tb", 0.1765, 0.1698, 0.6753], ["Tb", 0.9787, 0.1955, 0.87], ["Tb", 0.3573, 0.0921, 0.8047], ["O", 0.8208, 0.6677, 0.6429], ["Tb", 0.5272, 0.9976, 0.7356], ["O", 0.6501, 0.3159, 0.6442], ["O", 0.388, 0.9125, 0.8227], ["O", 0.5644, 0.1925, 0.8955], ["B", 0.2237, 0.7472, 0.8865], ["O", 0.6775, 0.8267, 0.9646], ["O", 0.4985, 0.5067, 0.9644], ["O", 0.9981, 0.5042, 0.6435], ["O", 0.3231, 0.1551, 0.6408], ["Tb", 0.1568, 0.723, 0.819], ["O", 0.4176, 0.2768, 0.6925], ["O", 0.8505, 0.6975, 0.9638], ["O", 0.2471, 0.109, 0.9068], ["O", 0.866, 0.1687, 0.9638], ["O", 0.5773, 0.2721, 0.8334], ["Tb", 0.7848, 0.2118, 0.8022], ["O", 0.1844, 0.8361, 0.6406], ["Tb", 0.0144, 0.7232, 0.6713], ["O", 0.1752, 0.355, 0.9659], ["O", 0.8986, 0.3379, 0.9002], ["Tb", 0.7247, 0.1905, 0.9327], ["Tb", 0.8625, 0.3209, 0.6772], ["O", 0.9231, 0.8349, 0.9184], ["Tb", 0.5019, 0.8005, 0.8018], ["O", 0.3883, 0.3218, 0.7908], ["B", 0.2579, 0.5062, 0.6552], ["Tb", 0.869, 0.547, 0.737], ["Tb", 0.4321, 0.272, 0.8727], ["Tb", 0.3483, 0.0134, 0.9366], ["O", 0.822, 0.657, 0.8309], ["O", 0.024, 0.9239, 0.6925], ["O", 0.8249, 0.1531, 0.6424], ["Tb", 0.1376, 0.1661, 0.942], ["O", 0.4338, 0.7537, 0.753], ["O", 0.9754, 0.1871, 0.6918], ["O", 0.4982, 0.9761, 0.6398], ["O", 0.3293, 0.1722, 0.9642], ["O", 0.9804, 0.4907, 0.9639], ["B", 0.9144, 0.4979, 0.7956], ["Tb", 0.0259, 0.2459, 0.7384], ["O", 0.6614, 0.8337, 0.6405], ["O", 0.9371, 0.461, 0.8232], ["Tb", 0.6199, 0.4752, 0.6737], ["O", 0.3204, 0.8876, 0.894], ["O", 0.5509, 0.7891, 0.8518], ["Tb", 0.7072, 0.7105, 0.87], ["O", 0.9238, 0.9523, 0.8552], ["O", 0.7774, 0.4168, 0.7825], ["O", 0.6492, 0.8542, 0.704], ["O", 0.4945, 0.51, 0.6409], ["Tb", 0.4641, 0.1077, 0.6715], ["O", 0.3809, 0.0837, 0.7535], ["Tb", 0.665, 0.528, 0.936], ["O", 0.8289, 0.5122, 0.6909], ["O", 0.1751, 0.8496, 0.9627], ["O", 0.6467, 0.7071, 0.7925], ["Tb", 0.2153, 0.3821, 0.8003]]}, "definitions": "The barrier for holes is the channel's valence edge less the insulator's, and that for electrons is the insulator's conduction edge less the channel's. By our own rule, the glass's valence edge passes over one filled level for every 20 anions, which in oxides usually puts it 0.2 to 0.7 eV under the highest, and with nitrogen can put it further. Its conduction edge passes over up to as many empty levels that are spread over fewer than ten atoms.", "run_times": ["r²SCAN and HSE06 on the channel's crystal in our DFT code (8 atoms): 8 s on 16 vCPUs (Intel Xeon).", "melt, quench and vibrations of the glass with PET-MAD, 6 runs (100 atoms): 2,449 to 4,213 s each on 4 vCPUs (AMD EPYC).", "r²SCAN relaxation of the glass in our DFT code, 6 runs (100 atoms): 281 to 670 s each on 16 vCPUs (Intel Xeon).", "levels of the glass in our DFT code, once with HSE06 and twice with dielectric-dependent PBE0, 6 runs (100 atoms): 306 to 444 s each on 16 vCPUs (Intel Xeon).", "melt and quench of the insulator on the channel with PET-MAD, 10 runs (275 atoms): 1,214 to 2,626 s each on 16 vCPUs (AMD EPYC).", "r²SCAN relaxation of the stack in our DFT code, 10 runs (371 atoms): 246 to 550 s each on 16 vCPUs (Intel Xeon)."]}